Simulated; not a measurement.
{"formula": "K2Mo2O7", "space_group": "P-1", "property": "the electronic and static permittivities, Born charges and optical vibrations at Γ", "method": {"name": "the dielectric response, starting from the crystal as relaxed in HSE06+D3", "program": "our DFT code", "run_in": "HSE06+D3", "as_run": ["Our DFT code calculated the response to a field and the vibrations at Γ by perturbation theory in HSE06+D3, for the relaxed crystal. The force constants come from a coarser k-mesh than usual, and are corrected by the change that r²SCAN shows between the two."], "by_quantity": ["birefringence: HSE06+D3, of the electrons alone, at long wavelengths; in size", "refractive index: HSE06+D3, of the electrons alone, at long wavelengths"], "in_general": "Perturbation theory gives the electronic permittivity and, except in most magnets, the Born charges. Where it can't take the ground state's functional, another stands in. Harmonic vibrations give the ions' part. Against measurements, r²SCAN's electronic permittivity was typically 5% off (HSE06's 2%), at worst 31% high or 66% low, and the top frequency 3%. Across 120 crystals, r²SCAN's static permittivity was typically 4% off below 20, and 21% above. Our DFT code gives the electrons' response and force constants. A repeat uses VASP. Our own scripts take slopes where runs give only forces or Berry phases, impose symmetry and sum rules, find the modes, and apply Gonze and Lee's formulas."}, "notes": ["Our DFT code calculated the response to a field and the vibrations at Γ by perturbation theory in HSE06+D3, for the relaxed crystal. The force constants come from a coarser k-mesh than usual, and are corrected by the change that r²SCAN shows between the two."], "structure": {"cell": {"a": 6.87, "b": 7.172, "c": 7.489, "alpha": 82.42, "beta": 68.73, "gamma": 85.88}, "sites": [["K", "2i", 0.1966, 0.3412, 0.3416], ["K", "2i", 0.2612, 0.8824, 0.0679], ["Mo", "2i", 0.2545, 0.4116, 0.8075], ["Mo", "2i", 0.3254, 0.8508, 0.5562], ["O", "2i", 0.0107, 0.5924, 0.149], ["O", "2i", 0.1172, 0.9616, 0.7135], ["O", "2i", 0.2097, 0.7084, 0.4566], ["O", "2i", 0.3269, 0.2708, 0.9804], ["O", "2i", 0.3513, 0.6499, 0.7683], ["O", "2i", 0.3806, 0.3145, 0.5928], ["O", "2i", 0.4401, 0.0318, 0.3594]], "relaxed_in": "HSE06+D3", "starting_structure": "a measured one from the Crystallography Open Database"}, "values": {"electronic_permittivity": 3.04, "static_permittivity": 10.0, "refractive_index": 1.745, "birefringence": 0.189, "lowest_optical_vibration_at_Γ_in_cm⁻¹": 49, "highest_vibration_at_Γ_without_the_longitudinal_shift_in_cm⁻¹": 992, "highest_vibration_at_Γ_with_the_longitudinal_shift_in_cm⁻¹": 999}, "notes_on_the_results": {"notes": ["Electronic permittivity ε∞, with the ions held: principal values of 2.69, 3.09 and 3.35, with a mean of 3.04. Well below the gap and above the vibrations, the mean gives a refractive index of 1.745, and the birefringence is 0.189.", "Born charges in e, as means over directions, with their range over an element's sites: K +1.29 to +1.36, Mo +4.30 to +5.08, O −2.13 to −1.48.", "Static permittivity, with the ions free and the cell held: principal values of 6.05, 9.83 and 14.1, with a mean of 9.98. Of the 6.93 that the ions add to the mean, 1.07 comes from the vibration at 90 cm⁻¹ (kinetic energy 62% K, 24% O and 13% Mo), 1.05 from that at 108 cm⁻¹ (54% K, 34% O and 12% Mo) and 0.73 from that at 176 cm⁻¹ (73% O, 16% Mo and 11% K). The lowest vibration that adds 0.1 or more is at 78 cm⁻¹ (53% K, 31% O and 16% Mo), and adds 0.59. The polar vibrations' mean frequency, weighted by what each adds and taken over inverse squares, is 121 cm⁻¹.", "Optical vibrations at Γ, without the longitudinal shift, run from 49 to 992 cm⁻¹, and number 63. The lowest one's kinetic energy is 39% K, 38% O and 23% Mo, and the highest one's 91% O. With the field that a long polar wave brings, the highest frequency in any direction is 999 cm⁻¹."]}, "run_times": {"this_calculation": ["Our DFT code, HSE06+D3 DFPT Γ-point phonons with their ground state (22 atoms, 12 k-points): 17 min on 16 vCPUs (AMD EPYC).", "Our DFT code, r²SCAN DFPT Γ-point phonons with their ground state, 2 runs (22 atoms): 48 s (36 k-points) and 51 s (12 k-points) on 16 vCPUs.", "Our DFT code, HSE06 single point (22 atoms, 8 k-points): 17 s on 16 vCPUs (Intel Xeon).", "Our DFT code, HSE06 DFPT permittivity and Born charges with their ground state (22 atoms, 8 k-points): 4.9 min on 16 vCPUs (Intel Xeon).", "Together these used 6.4 vCPU-hours."]}}